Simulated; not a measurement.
{"formula": "C7H7ClO4", "space_group": "P-1", "property": "band gap", "method": {"name": "HSE06, without phonons or spin–orbit coupling, but for the values that name the coupling", "program": "dft", "known_error": ""}, "notes": ["Coordinates of k are in the reciprocal axes of the conventional cell."], "structure": {"cell": {"a": 3.636, "b": 8.094, "c": 12.928, "alpha": 81.23, "beta": 87.25, "gamma": 82.6}, "sites": [["C", "2i", -0.0058, 0.2509, 0.256], ["C", "2i", 0.0437, 0.9195, 0.7076], ["C", "2i", 0.0907, 0.6817, 0.8476], ["C", "2i", 0.1328, 0.3539, 0.326], ["C", "2i", 0.159, 0.0202, 0.775], ["C", "2i", 0.2067, 0.7834, 0.9128], ["C", "2i", 0.2385, 0.9525, 0.8774], ["H", "2i", 0.0622, 0.5511, 0.8756], ["H", "2i", 0.1198, 0.1003, 0.4259], ["H", "2i", 0.1874, 0.1511, 0.7462], ["H", "2i", 0.2782, 0.5708, 0.3386], ["H", "2i", 0.2888, 0.7953, 0.4039], ["H", "2i", 0.327, 0.0317, 0.9293], ["H", "2i", 0.4304, 0.3383, 0.5337], ["O", "2i", 0.0333, 0.0102, 0.3917], ["O", "2i", 0.174, 0.5083, 0.2856], ["O", "2i", 0.2097, 0.2946, 0.4183], ["O", "2i", 0.444, 0.6889, 0.3999], ["Cl", "2i", 0.3165, 0.7004, 0.0412]], "relaxed_in": "r²SCAN+rVV10", "starting_structure": "a measured one from the Crystallography Open Database"}, "values": {"band_gap_eV": 3.62, "gap_type": "indirect", "valence_top_at": "zone-boundary point k = (0, 0.5, 0.5)", "conduction_bottom_at": "zone-boundary point k = (0.5, 0.5, 0.5)", "least_direct_gap_eV": 3.8, "least_direct_gap_at": "zone-boundary point k = (0, 0.5, 0.5)", "band_gap_with_spin_orbit_eV": 3.62}, "ground_state": {"method": "r²SCAN+rVV10", "program": "dft", "energy_above_hull_meV_per_atom": 173, "band_gap_eV": 2.84, "magnetic_order": "none"}, "notes_on_the_results": {"notes": ["Spin–orbit coupling doesn't change the gap in r²SCAN on this structure, and so is taken not to change HSE06's.", "The remaining notes are on the crystal's structure and ground state.", "Its volume ends 5% smaller than in the measured structure from which it began. The calculation leaves out thermal and zero-point expansion."]}, "run_times": {"this_property": ["HSE06 single point with band energies (38 atoms, 30 k-points, bands at 6 k-points): 40 s on 16 vCPUs (AMD EPYC).", "r²SCAN single point, 2 runs (38 atoms): 4 s (30 k-points) and 15 s (120 k-points) on 16 vCPUs (AMD EPYC).", "r²SCAN single point with band energies, 2 runs (38 atoms, 30 k-points): 15 s (bands at 107 k-points) and 15 s (bands at 61 k-points) on 16 vCPUs (AMD EPYC).", "r²SCAN+SOC single point with band energies (38 atoms, 30 k-points, with a search for the band edges over many further k-points): 31 s on 16 vCPUs (AMD EPYC).", "Together these used 32 vCPU-minutes.", "Of these, the runs added for a study of the band edges with spin–orbit coupling (methods run: r²SCAN, r²SCAN+SOC) used 21 vCPU-minutes.", "A calculation may also rest on runs that weren't added for it."]}}